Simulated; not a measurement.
{"formula": "BaTiO3", "space_group": "P6_3/mmc", "property": "phonon spectrum", "method": {"name": "harmonic phonons by finite displacements in r²SCAN", "program": "Our DFT code for the forces and phonopy 4.13 for the interpolation, with our own scripts for the force constants and sums", "known_error": "In our tests of r²SCAN, 11 of 136 crystals with a measured structure had an imaginary mode, and in 7 crystals whose lowest mode was at 20i to 73i cm⁻¹, VASP's lay within 9 cm⁻¹ of it."}, "notes": ["The force constants are from frozen waves at 4 distinct wavevectors, on a superlattice that is at least 11 Å across.", "The LO–TO splitting is from Born charges and ε∞ found by perturbation theory in our DFT code with r²SCAN.", "The zone's boundary is listed only where a wave doubles the cell.", "The dispersion's lines are in the reciprocal axes of the conventional cell, and run from Γ up to the wave that doubles the primitive cell. A point with * is interpolated, which is least sure for the lowest branches, and can make a real mode imaginary. At ζ = 0 the longitudinal modes have their shift for that direction.", "A negative frequency is an imaginary one.", "The remaining notes are on the crystal's structure and ground state.", "The crystal lies 8 meV per atom above another structure of this formula, a measured one (COD 9016624) in space group R3m.", "A real form can lie above another if it is made at high pressure or temperature. DFT can also misrank two forms, as r²SCAN puts rutile above anatase, and hcp Co above bcc.", "The gap in r²SCAN is typically 20 to 30% too narrow, by our tests."], "caution": "Some of these results are doubtful; see the notes after them.", "values": {"has_imaginary_modes": true, "most_imaginary_frequency_cm-1": -123, "most_imaginary_at": "Γ", "highest_frequency_cm-1": 776, "optical_frequencies_at_gamma_cm-1": [-123, -119, -119, 74, 74, 83, 95, 95, 99, 100, 100, 103, 103, 103, 103, 122, 125, 125, 137, 137, 142, 142, 142, 149, 163, 163, 173, 173, 178, 178, 181, 191, 201, 201, 205, 220, 220, 223, 234, 240, 240, 258, 264, 296, 296, 309, 309, 323, 323, 339, 371, 371, 373, 373, 385, 391, 391, 410, 410, 410, 410, 420, 436, 436, 439, 439, 450, 453, 453, 465, 467, 478, 478, 478, 478, 478, 483, 483, 485, 485, 621, 624, 635, 677, 734, 765, 776], "frequencies_at_zone_boundary_cm-1": {"M": [-101, -96, -86, 76, 82, 88, 90, 92, 95, 97, 100, 100, 101, 102, 102, 103, 103, 109, 110, 111, 141, 155, 163, 169, 177, 179, 180, 184, 190, 198, 198, 205, 205, 206, 219, 230, 234, 242, 245, 246, 252, 265, 268, 276, 276, 283, 296, 306, 316, 317, 320, 330, 338, 339, 344, 344, 350, 354, 388, 395, 403, 404, 404, 410, 422, 442, 442, 448, 452, 456, 461, 465, 471, 473, 474, 481, 484, 485, 499, 505, 531, 539, 565, 581, 662, 679, 693, 708, 746, 761], "A": [-73, -73, -73, -73, 52, 52, 52, 52, 75, 75, 95, 95, 103, 103, 103, 103, 110, 110, 122, 122, 122, 122, 154, 154, 158, 158, 158, 158, 160, 160, 167, 167, 167, 167, 212, 212, 231, 231, 231, 231, 261, 261, 269, 269, 269, 269, 295, 295, 305, 305, 305, 305, 380, 380, 380, 380, 397, 397, 397, 397, 407, 407, 422, 422, 422, 422, 449, 449, 449, 449, 450, 450, 473, 473, 478, 478, 478, 478, 484, 484, 484, 484, 622, 622, 635, 635, 724, 724, 771, 771], "L": [-36, -36, 26, 26, 72, 72, 89, 89, 97, 97, 100, 100, 100, 100, 104, 104, 105, 105, 108, 108, 111, 111, 165, 165, 176, 176, 176, 176, 182, 182, 208, 208, 225, 225, 229, 229, 235, 235, 256, 256, 265, 265, 267, 267, 287, 287, 290, 290, 303, 303, 321, 321, 332, 332, 349, 349, 359, 359, 385, 385, 404, 404, 424, 424, 429, 429, 441, 441, 456, 456, 456, 456, 467, 467, 481, 481, 491, 491, 498, 498, 538, 538, 572, 572, 670, 670, 701, 701, 754, 754]}, "dispersion_cm-1": {"(ζ, 0, 0)": {"ζ = 0": [-123, -119, -119, 0, 0, 0, 74, 74, 83, 95, 95, 99, 100, 100, 103, 103, 103, 115, 122, 125, 125, 137, 142, 142, 142, 149, 163, 163, 169, 173, 173, 178, 181, 191, 201, 201, 205, 220, 220, 223, 234, 239, 240, 258, 264, 296, 296, 309, 309, 323, 323, 339, 371, 371, 373, 373, 385, 391, 391, 409, 409, 410, 410, 411, 420, 436, 436, 439, 450, 453, 453, 456, 465, 467, 478, 478, 478, 478, 481, 483, 483, 485, 621, 624, 635, 677, 693, 734, 765, 776], "ζ = 1/4*": [-106, -105, -58, 58, 68, 82, 83, 84, 89, 92, 96, 101, 105, 109, 110, 111, 113, 114, 117, 118, 121, 145, 152, 157, 166, 171, 173, 177, 178, 183, 187, 196, 199, 201, 201, 208, 210, 214, 221, 242, 244, 251, 260, 273, 277, 291, 291, 298, 305, 310, 310, 320, 325, 367, 371, 373, 375, 382, 383, 390, 403, 403, 404, 417, 425, 435, 442, 445, 447, 454, 455, 468, 469, 471, 477, 479, 480, 486, 488, 488, 500, 514, 601, 605, 661, 673, 697, 713, 757, 770], "ζ = 1/2": [-101, -96, -86, 76, 82, 88, 90, 92, 95, 97, 100, 100, 101, 102, 102, 103, 103, 109, 110, 111, 141, 155, 163, 169, 177, 179, 180, 184, 190, 198, 198, 205, 205, 206, 219, 230, 234, 242, 245, 246, 252, 265, 268, 276, 276, 283, 296, 306, 316, 317, 320, 330, 338, 339, 344, 344, 350, 354, 388, 395, 403, 404, 404, 410, 422, 442, 442, 448, 452, 456, 461, 465, 471, 473, 474, 481, 484, 485, 499, 505, 531, 539, 565, 581, 662, 679, 693, 708, 746, 761]}, "(ζ, ζ, 0)": {"ζ = 0": [-123, -119, -119, 0, 0, 0, 74, 74, 83, 95, 95, 99, 100, 100, 103, 103, 103, 115, 122, 125, 125, 137, 142, 142, 142, 149, 163, 163, 169, 173, 173, 178, 181, 191, 201, 201, 205, 220, 220, 223, 234, 239, 240, 258, 264, 296, 296, 309, 309, 323, 323, 339, 371, 371, 373, 373, 385, 391, 391, 409, 409, 410, 410, 411, 420, 436, 436, 439, 450, 453, 453, 456, 465, 467, 478, 478, 478, 478, 481, 483, 483, 485, 621, 624, 635, 677, 693, 734, 765, 776], "ζ = 1/3*": [-106, -47, -47, 72, 75, 75, 85, 85, 92, 92, 95, 98, 105, 107, 107, 108, 108, 110, 111, 118, 118, 163, 184, 184, 202, 202, 203, 203, 206, 207, 215, 215, 221, 223, 223, 230, 230, 230, 233, 245, 245, 260, 267, 267, 267, 292, 292, 309, 309, 310, 311, 311, 318, 320, 361, 370, 370, 370, 381, 381, 385, 385, 408, 424, 426, 426, 443, 443, 443, 459, 459, 462, 462, 466, 480, 480, 487, 499, 499, 514, 534, 534, 573, 573, 673, 673, 703, 703, 740, 751], "ζ = 1/2": [-101, -96, -86, 76, 82, 88, 90, 92, 95, 97, 100, 100, 101, 102, 102, 103, 103, 109, 110, 111, 141, 155, 163, 169, 177, 179, 180, 184, 190, 198, 198, 205, 205, 206, 219, 230, 234, 242, 245, 246, 252, 265, 268, 276, 276, 283, 296, 306, 316, 317, 320, 330, 338, 339, 344, 344, 350, 354, 388, 395, 403, 404, 404, 410, 422, 442, 442, 448, 452, 456, 461, 465, 471, 473, 474, 481, 484, 485, 499, 505, 531, 539, 565, 581, 662, 679, 693, 708, 746, 761]}, "(0, 0, ζ)": {"ζ = 0": [-119, -119, 0, 0, 0, 74, 74, 83, 95, 95, 99, 100, 100, 100, 103, 103, 103, 122, 125, 125, 137, 137, 139, 142, 142, 149, 163, 163, 173, 173, 178, 178, 181, 191, 201, 201, 205, 220, 220, 223, 234, 240, 240, 258, 264, 296, 296, 309, 309, 323, 323, 339, 371, 371, 373, 373, 385, 391, 391, 409, 409, 410, 410, 420, 436, 436, 439, 439, 450, 451, 453, 453, 467, 478, 478, 478, 478, 478, 483, 483, 485, 485, 621, 624, 635, 635, 715, 734, 765, 776], "ζ = 1/4*": [-109, -109, 15, 15, 43, 67, 67, 69, 69, 84, 97, 98, 98, 100, 103, 108, 108, 119, 123, 123, 124, 124, 143, 152, 154, 154, 161, 161, 167, 167, 172, 172, 172, 180, 200, 220, 224, 224, 225, 225, 243, 243, 259, 261, 263, 292, 292, 307, 307, 311, 311, 325, 375, 375, 380, 380, 388, 388, 394, 406, 406, 414, 414, 416, 430, 430, 444, 444, 450, 451, 452, 452, 469, 477, 478, 478, 478, 478, 483, 483, 485, 485, 621, 623, 635, 635, 717, 731, 767, 775], "ζ = 1/2": [-73, -73, -73, -73, 52, 52, 52, 52, 75, 75, 95, 95, 103, 103, 103, 103, 110, 110, 122, 122, 122, 122, 154, 154, 158, 158, 158, 158, 160, 160, 167, 167, 167, 167, 212, 212, 231, 231, 231, 231, 261, 261, 269, 269, 269, 269, 295, 295, 305, 305, 305, 305, 380, 380, 380, 380, 397, 397, 397, 397, 407, 407, 422, 422, 422, 422, 449, 449, 449, 449, 450, 450, 473, 473, 478, 478, 478, 478, 484, 484, 484, 484, 622, 622, 635, 635, 724, 724, 771, 771]}}, "density_of_states": {"bin_width_cm-1": 40, "percent_of_modes": [0, 3, 16, 3, 9, 9, 7, 7, 4, 7, 6, 11, 6, 1, 2, 1, 2, 2, 1, 1], "percent_imaginary": 2.9}, "mean_frequency_cm-1": null, "zero_point_energy_meV_per_atom": null, "vibrational_entropy_J_per_K_mol_atoms": null, "isochoric_heat_capacity_J_per_K_mol_atoms": null}, "measured": ["Measured on BaTiO3 (P4mm): highest zone-centre phonon 519 cm⁻¹ (polycrystal, Raman).", "Measured on BaTiO3 (tetragonal perovskite, P4mm): highest zone-centre phonon 520 cm⁻¹ (powder, 300 K, Raman spectroscopy)."], "structure": {"cell": {"a": 5.727, "c": 13.954}, "sites": [["Ba", "2b", 0, 0, 0.25], ["Ba", "4f", "1/3", "2/3", 0.097], ["Ti", "2a", 0, 0, 0], ["Ti", "4f", "1/3", "2/3", 0.6537], ["O", "6h", 0.5179, 0.0358, 0.25], ["O", "12k", 0.1652, 0.3304, 0.5806]], "relaxed_in": "r²SCAN", "starting_structure": "a measured one from the Crystallography Open Database"}, "ground_state": {"method": "r²SCAN", "program": "our DFT code", "energy_above_hull_meV_per_atom": 8, "magnetic_order": "none"}, "notes_on_the_results": {"notes": ["There are imaginary modes at 4 of the 4 wavevectors that were calculated. The lowest calculated mode is 123i cm⁻¹ at Γ. It has 52% of its kinetic energy on O and 47% on Ti, and moves the atoms mostly along c. So the crystal would distort at 0 K, unless zero-point motion prevents it. Heat can make such a structure stable, which harmonic phonons can't show.", "The optical frequencies at Γ are without the shift of the longitudinal modes, which takes none above the highest.", "The sums over the modes don't count as values, since they need every mode to be real. With every imaginary mode, which is 2.9% of all, taken as a real one of the same size, the sums over the zone give a mean frequency of 306 cm⁻¹, a zero-point energy of 56.9 meV per atom, and at 298 K an entropy of 23.2 and a heat capacity of 20.3 J/(K·mol of atoms). The lowest gap in the spectrum runs from 539 to 565 cm⁻¹."]}, "run_times": {"this_property": ["Our DFT code, r²SCAN single point (30 atoms, 144 k-points): 35 s on 4 vCPUs (AMD EPYC).", "Our DFT code, r²SCAN single point, 49 runs: from 34 s (30 atoms, 144 k-points) to 94 s (60 atoms, 72 k-points) on 16 vCPUs (AMD EPYC), summing to 57 min.", "Our DFT code, r²SCAN DFPT permittivity and Born charges with their ground state (30 atoms, 50 k-points, further k-points of its own for the field's response): 27 s on 16 vCPUs (AMD EPYC).", "phonopy, phonon spectrum and thermal properties from given force constants (30 atoms): 12 s on 4 vCPUs (Intel Xeon).", "phonopy, phonon density of states from given force constants (30 atoms): 3 s on 4 vCPUs (AMD EPYC).", "phonopy, phonon dispersion from given force constants (30 atoms): 2 s on 4 vCPUs (AMD EPYC).", "Together these used 15 vCPU-hours."]}}